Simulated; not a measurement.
{"formula": "BaGe2F6", "space_group": "C2/c", "property": "electric field gradients and quadrupole couplings", "method": {"name": "r²SCAN", "program": "dft", "known_error": "In our tests on 74 crystals, 83 quadrupole couplings of various elements lay typically 10% from the measured ones, and within 25% four times in five, though small ones can be far off."}, "notes": ["The gradients are for atoms at rest. Vzz is the tensor's principal value of largest size. A coupling is the size of eQVzz/h, for the isotope's tabulated quadrupole moment Q (Stone, IAEA, INDC(NDS)-0833, 2021). A site's number counts its element's sites in the structure's order.", "The remaining notes are on the crystal's structure and ground state.", "The gap of a halide in r²SCAN is typically 25 to 35% too narrow, by our tests."], "values": {"sites": {"Ba": {"Vzz_1e21_V_per_m2": 3.77, "asymmetry": 0.73, "Vzz_axis": "along b", "isotope": "137Ba", "quadrupole_coupling_size_MHz": 21.5, "highest_NQR_line_MHz": 11.7}, "Ge": {"Vzz_1e21_V_per_m2": -19.2, "asymmetry": 0.12, "isotope": "73Ge", "quadrupole_coupling_size_MHz": 91.0, "highest_NQR_line_MHz": 15.1}, "F1": {"Vzz_1e21_V_per_m2": 10.3, "asymmetry": 0.07}, "F2": {"Vzz_1e21_V_per_m2": 8.87, "asymmetry": 0.26}, "F3": {"Vzz_1e21_V_per_m2": 9.13, "asymmetry": 0.27}}}, "structure": {"cell": {"a": 11.579, "b": 8.097, "c": 8.505, "beta": 126.75}, "sites": [["Ba", "4e", 0, 0.1492, 0.25], ["Ge", "8f", 0.1665, 0.3982, 0.7481], ["F", "8f", 0.1075, 0.3884, 0.1582], ["F", "8f", 0.141, 0.031, 0.0837], ["F", "8f", 0.1976, 0.3661, 0.5592]], "relaxed_in": "r²SCAN", "starting_structure": "a calculated one from the Alexandria database"}, "ground_state": {"method": "r²SCAN", "program": "dft", "energy_above_hull_meV_per_atom": 60, "magnetic_order": "none"}, "run_times": {"this_property": ["r²SCAN single point with electric field gradients (18 atoms, 120 k-points): 7 s on 16 vCPUs (AMD EPYC)."]}}